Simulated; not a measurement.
{"formula": "Mn2CrVTe6", "space_group": "R3", "property": "electric field gradients and quadrupole couplings", "method": {"name": "r²SCAN+rVV10", "program": "dft", "known_error": "In our tests on 74 crystals, none a known magnet or with a U, 83 quadrupole couplings lay typically 10% from the measured ones, but small ones can be far off, and in four salts with nearly degenerate d orbitals Fe's Mössbauer splittings were mostly 1.6 to 3 times too large."}, "notes": ["The gradients are for atoms at rest. Vzz is the tensor's principal value of largest size. A coupling is the size of eQVzz/h, for the isotope's tabulated quadrupole moment Q (Stone, IAEA, INDC(NDS)-0833, 2021). A site's number counts its element's sites in the structure's order.", "Spin–orbit coupling is left out, which can move the gradients at and beside Te. In our tests it moved some heavy elements' by next to nothing, and Bi's in Bi₂Se₃ by over half.", "The gradients are those of the magnetic state, whose order, uneven filling of the orbitals or slight distortion can give a site a gradient or an asymmetry that the structure's symmetry forbids. Where it makes a site's atoms differ, the largest is given. An NQR line leaves out the hyperfine field of that order, which would split it.", "The remaining notes are on the crystal's structure and ground state.", "r²SCAN+rVV10 can give a metal moments that are too large, or that the real one lacks, and can choose the wrong order."], "caution": "Some of these results are doubtful; see the notes after them.", "structure": {"cell": {"a": 7.004, "c": 17.989}, "sites": [["Mn", "3a", 0, 0, 0], ["Mn", "3a", 0, 0, 0.4996], ["Cr", "3a", 0, 0, 0.1825], ["V", "3a", 0, 0, 0.6811], ["Te", "9b", -0.0004, 0.32, 0.0915], ["Te", "9b", -0.0004, 0.6779, 0.5912]], "relaxed_in": "r²SCAN+rVV10", "starting_structure": "a calculated one from the Alexandria database"}, "values": {"sites": {"Mn1": {"Vzz_1e21_V_per_m2": 0.29, "asymmetry": 0.0, "isotope": "55Mn", "quadrupole_coupling_size_MHz": 2.33, "highest_NQR_line_MHz": 0.699}, "Mn2": {"Vzz_1e21_V_per_m2": 0.28, "asymmetry": 0.0, "isotope": "55Mn", "quadrupole_coupling_size_MHz": 2.2, "highest_NQR_line_MHz": 0.661}, "Cr": {"Vzz_1e21_V_per_m2": 0.4, "asymmetry": 0.0, "isotope": "53Cr", "quadrupole_coupling_size_MHz": 1.47, "highest_NQR_line_MHz": 0.734}, "V": {"Vzz_1e21_V_per_m2": 1.36, "asymmetry": 0.0, "Vzz_axis": "along c", "isotope": "51V", "quadrupole_coupling_size_MHz": 1.7, "highest_NQR_line_MHz": 0.365}, "Te1": {"Vzz_1e21_V_per_m2": -18.1, "asymmetry": 0.88}, "Te2": {"Vzz_1e21_V_per_m2": 19.4, "asymmetry": 0.9}}}, "ground_state": {"method": "r²SCAN+rVV10", "program": "dft", "energy_above_hull_meV_per_atom": 40, "magnetic_order": "ferromagnetic"}, "notes_on_the_results": {"notes": ["By Löwdin's projections, V's d orbitals hold 3.86 electrons, and dxy + dx²−y² − (dxz + dyz)/2 − dz² is +0.06, with z along the axis of Vzz. These counts move charge from anions to cations, so they compare only between sites with like neighbours, and to about 0.03 electron. A positive imbalance makes Vzz more positive, but uneven p orbitals, which aren't counted, often outweigh it.", "At Mn1, Mn2, Cr, Te1 and Te2, a coarser mesh of k-points may change the gradient by up to a quarter, or by 0.04 × 10²¹ V/m² where it is small.", "Where the asymmetry is near 1, Vzz's sign and axis say little."]}, "run_times": {"this_property": ["r²SCAN+rVV10 single point with electric field gradients, 2 runs (10 atoms, spin-polarised): 2.2 min (9×9×9 k-mesh) and 4.3 min (12×12×12 k-mesh) on 16 vCPUs (AMD EPYC).", "r²SCAN+rVV10 single point (10 atoms, 7×7×7 k-mesh, spin-polarised): 59 s on 16 vCPUs (AMD EPYC).", "Together these used 2.0 vCPU-hours."]}}